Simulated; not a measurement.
{"formula": "LaAuSb2", "space_group": "P4/nmm", "property": "the elastic constants, and the bulk, shear and Young's moduli", "method": {"name": "small strains, starting from the crystal as relaxed in vdW-DF-cx", "program": "VASP 6.6.1", "run_in": "vdW-DF-cx", "as_run": ["VASP strained the relaxed crystal, in vdW-DF-cx."], "in_general": "The cell is strained slightly along each independent direction, its atoms are relaxed, and the elastic constants are read from the stresses, in the ground state's own method and magnetic order. The moduli are Hill's means for a dense polycrystal at 0 K. They say how a perfect crystal gives at first, and nothing of when it yields or breaks. Our DFT code, VASP or ABINIT gives the forces and stresses, and our own scripts fit the constants to them. Outside our DFT code they also relax the atoms, and they correct VASP's stress for its cutoff."}, "notes": ["VASP strained the relaxed crystal, in vdW-DF-cx."], "structure": {"origin_choice": 2, "cell": {"a": 4.441, "c": 10.329}, "sites": [["La", "2c", 0.25, 0.25, 0.2513], ["Au", "2a", 0.75, 0.25, 0], ["Sb", "2b", 0.75, 0.25, 0.5], ["Sb", "2c", 0.25, 0.25, 0.8259]], "relaxed_in": "vdW-DF-cx", "starting_structure": "a measured one from the Crystallography Open Database"}, "values": {"bulk_modulus_in_GPa": 74, "shear_modulus_in_GPa": 32, "Young's_modulus_in_GPa": 84}, "notes_on_the_results": {"notes": ["Elastic constants in GPa (atoms relaxed under strains of about 2%, x along a and y in the plane of a and b): C₁₁ = 120, C₁₂ = 53.6, C₁₃ = 58.5, C₃₃ = 90.8, C₄₄ = 32.5, C₆₆ = 47.5.", "A polycrystal, by Hill's mean: bulk modulus 74.2 GPa, shear modulus 31.9 GPa, Young's modulus 83.8 GPa, Poisson's ratio 0.31."]}, "run_times": {"this_calculation": ["The learned potential PET-OMat, finite-difference Hessian to precondition DFT's relaxation, 4 runs (8 atoms): 10 to 11 s each on 4 vCPUs (Intel Xeon), summing to 42 s.", "VASP, vdW-DF-cx relaxation in a fixed cell for the elastic constants, 4 runs (8 atoms, 1,575 k-points): from 21 min (3 steps) to 85 min (4 steps) on 16 vCPUs, summing to 3.5 h.", "Together these used 57 vCPU-hours."]}}